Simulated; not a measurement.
{"formula": "Y5Mo2O12", "space_group": "C2/m", "property": "a calculation that gave no result", "of": {"calculation": "a core-hole calculation", "settings": {"element": "Mo", "functional": "hse06"}}, "method": {"name": "a core-hole calculation in HSE06, for the crystal as relaxed in r²SCAN+U (U = 2.7 eV on Mo)", "program": "dft"}, "notes": ["The remaining notes are on the crystal's structure and ground state.", "r²SCAN+U can choose the wrong magnetic order, or give one to a crystal that really has none."], "caution": "The crystal's structure or ground state is in some doubt; see the notes after the results.", "structure": {"cell": {"a": 12.273, "b": 5.713, "c": 7.51, "beta": 108.03}, "sites": [["Y", "2a", 0, 0, 0], ["Y", "4i", 0.3056, 0, 0.1397], ["Y", "4i", 0.3148, 0, 0.6776], ["Mo", "4h", 0, 0.2171, 0.5], ["O", "4i", 0.0004, 0, 0.2953], ["O", "4i", 0.4993, 0, 0.3188], ["O", "8j", 0.1549, 0.2521, 0.0752], ["O", "8j", 0.1632, 0.2552, 0.5823]], "relaxed_in": "r²SCAN+U (U = 2.7 eV on Mo)", "starting_structure": "a measured one from the Crystallography Open Database"}, "ground_state": {"method": "r²SCAN+U", "program": "dft", "energy_above_hull_meV_per_atom": 0, "magnetic_order": "ferromagnetic", "kind_of_order_is_decided_in_this_method": false}, "notes_on_the_results": {"notes": ["The DFT code gave no binding energy, since with the hole the supercell's moments or occupations changed by more than it allows for a hole.", "The remaining notes are on the crystal's structure and ground state.", "The magnetic order is undecided, since the lowest states are too close to rank with confidence.", "The gap depends on the order: in r²SCAN+U and on the same k-points, another state, with opposed spins and no net moment, has a gap that is 0.05 eV wider.", "Where a spin is spread over several atoms, as here, the gap in r²SCAN+U was mostly from a tenth to nearly all of HSE06's in our tests."]}, "run_times": {"this_calculation": ["HSE06 single point (19 atoms, 36 k-points, spin-polarised): 1.9 min on 16 vCPUs (AMD EPYC).", "PBEsol+U DFPT permittivity and Born charges with their ground state (19 atoms, 135 k-points, 240-point k-mesh for the field's response in a reduced basis, spin-polarised): 5.2 min on 16 vCPUs (AMD EPYC).", "pydefect, image-charge correction: 2 s on 4 vCPUs (Intel Xeon).", "HSE06 ΔSCF core-level binding energy from a ground state and a core-hole run, with its final state rejected (76 atoms, 9 k-points, spin-polarised): 1.7 h on 32 vCPUs (AMD EPYC).", "Together these used 57 vCPU-hours."]}}